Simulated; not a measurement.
{"formula": "La2HgOsO8", "space_group": "C2/m", "property": "refractive index and optical absorption", "method": {"name": "r²SCAN by independent particles, moved to HSE06's gap, without excitons, local fields, phonons or spin–orbit coupling", "program": "dft", "known_error": "In our tests on 54 crystals with direct gaps over 1.2 eV, it missed the refractive index measured below the gap by 3% on average, while Abbe numbers were about a quarter too high, and absorption near the edge was often only half the measured."}, "notes": ["If p, d or f levels of Hg and Os form a band edge, spin–orbit coupling mixes them, which can brighten a weak or forbidden transition, though not one that parity forbids. r²SCAN misplaces the f levels of La, so the transitions from or to them are unreliable.", "The onsets share the error of HSE06's gap. In our tests on 13 compounds of Ru, Rh or Os without moments, to which it gave under 2.3 eV, HSE06's gap was always wider than the measured one, by 0.35 eV on average.", "Coordinates of k are in the reciprocal axes of the conventional cell.", "The remaining notes are on the crystal's structure and ground state.", "The gap in r²SCAN is typically 20 to 30% too narrow, by our tests."], "caution": "Some of these results are doubtful; see the notes after them.", "values": {"refractive_index_at_long_wavelengths": 2.59, "electronic_permittivity": 6.71, "refractive_index_at_589_nm": 3.17, "refractive_index_at_589_nm_by_polarisation": {"along b": 2.95, "at 34° from a": 3.15, "at 39° from c": 3.39}, "birefringence_at_long_wavelengths": 0.261, "birefringence_at_589_nm": 0.434, "abbe_number": null, "onset_of_direct_absorption_at_1_per_μm_eV": 2.21, "onset_above_band_gap_eV": 0.3, "onset_of_direct_absorption_at_10_per_μm_eV": 2.45, "direct_absorption_at_589_nm_per_μm": 0.015, "efficiency_of_an_ideal_solar_cell_0.5_μm_thick_by_direct_absorption_percent": 15.8}, "structure": {"cell": {"a": 6.559, "b": 7.098, "c": 7.758, "beta": 95.07}, "sites": [["La", "4i", 0.4466, 0, 0.7496], ["Hg", "2a", 0, 0, 0], ["Os", "2c", 0, 0, 0.5], ["O", "4i", 0.2697, 0, 0.4539], ["O", "4i", 0.3015, 0, 0.019], ["O", "8j", 0.0622, 0.1798, 0.6703]], "relaxed_in": "r²SCAN", "starting_structure": "a calculated one from the Alexandria database"}, "ground_state": {"method": "r²SCAN", "program": "dft", "energy_above_hull_meV_per_atom": 24, "magnetic_order": "none"}, "notes_on_the_results": {"notes": ["Every transition is moved up by 0.78 eV, which makes the least direct gap 2.09 eV, as in HSE06. The band gap in HSE06 is 1.92 eV, and without phonons nothing is absorbed between the two.", "The transition across r²SCAN's least direct gap, at the zone-boundary point k = (0, 1, 0.5), is forbidden or nearly so: its Kane energy 2|p|²/m is under 0.01 eV. No transition at that point up to 3.0 eV higher has a mean Kane energy of 1 eV.", "The polarisations' onsets lie close together: their spread, from where one reaches 1 per μm to where all do, is 0.03 eV.", "Up to 9 eV, the mean ε₂, smoothed by 0.1 eV, has peaks of 12 at 3.0 eV and 1.5 at 5.5 eV.", "Light of 589 nm lies above the direct gap, so the index there is the real part of a complex one, which we haven't tested and which can change fast with the wavelength. The mean index rises by 0.8658 from 656 to 486 nm, for an Abbe number of 2.5, which doesn't count, since the crystal absorbs at or near those wavelengths.", "Sunlight (AM1.5G) offers 16.5 mA/cm² above the band gap of 1.92 eV, of which a film 500 nm thick on a mirror, with no reflection at its front, absorbs 10.7 by direct transitions. With only the radiative loss of a perfect absorber with that gap, a film's efficiency would be 15.8%.", "Spin–orbit coupling, which is left out, narrows the least direct gap by 0.09 eV, and may move the onsets by as much."]}, "run_times": {"this_property": ["HSE06 single point with band energies (12 atoms, 96 k-points, bands at 5 k-points): 40 s on 16 vCPUs (Intel Xeon).", "r²SCAN single point with independent-particle optics (12 atoms, 96 k-points, 48-point k-mesh for the optics, 121 bands, k·p interpolation between the k-points): 84 s on 4 vCPUs (Intel Xeon).", "r²SCAN single point with independent-particle optics (12 atoms, 96 k-points, 1 k-point for the optics, 46 empty bands): 30 s on 4 vCPUs (Intel Xeon).", "Together these used 18 vCPU-minutes."]}}